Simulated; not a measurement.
{"formula": "MgCoGa2", "space_group": "P2_1/c", "property": "orbital make-up of the electronic states", "method": {"name": "r²SCAN, with Löwdin's projections of the states", "program": "our DFT code", "known_error": "In our tests on 61 crystals, our DFT code and VASP agreed within 0.05 eV on a centre and 1 point on a share nine times in ten, but another choice of orbitals often changes a share by 10 to 60% of itself, and typically moves a centre by 0.1 eV, or by 0.3 for an early metal's d and 0.7 for a metal's p."}, "notes": ["Our DFT code projects the states on free atoms' orbitals, made orthogonal by Löwdin's method, and our own script averages over energy, so counts and shares are approximate.", "A shell's centre is the mean energy of the middle 80% of its filled states, over all its element's atoms, and its marks are the means around their 10% and 90% points. Its count includes its share of the bonds, so a formally empty shell has one too.", "Energies are from the Fermi level, and states are counted down to −12 eV, or −17 for Ga 4s and Ga 4p. A shell may have gaps between its marks, so its centre is a mean and needn't be a level. Weight in a distant band can pull a mark far out, and the centre too.", "Densities of states are of both spins, and are converged to about 5%, except beside narrow peaks and in dips. Those at the Fermi level are averaged over about 0.1 eV, so beside a steep edge they take in its tail.", "The rest of the states lies in shells that aren't named, such as most elements' outer s, or in no orbital, as between the atoms. Most metals' empty p shells aren't projected on, so their neighbours' counts and shares take in part of that weight."], "caution": "The crystal's structure or ground state is in some doubt; see the notes after the results.", "structure": {"cell": {"a": 5.114, "b": 7.18, "c": 7.975, "beta": 125.68}, "sites": [["Mg", "4e", 0.1817, 0.0442, 0.2974], ["Co", "4e", 0.2899, 0.1044, 0.6938], ["Ga", "4e", 0.2185, 0.7207, 0.0796], ["Ga", "4e", 0.3869, 0.1412, 0.0344]], "relaxed_in": "r²SCAN", "starting_structure": "a calculated one from the Open Quantum Materials Database"}, "values": {"filled_shells": {"Co 3d": {"electrons_per_atom": 8.1, "centre_eV": -1.61, "lower_mark_eV": -3.1, "upper_mark_eV": -0.7}, "Ga 4s": {"electrons_per_atom": 1.2, "centre_eV": -6.82, "lower_mark_eV": -10.1, "upper_mark_eV": -2.5}, "Ga 4p": {"electrons_per_atom": 2.5, "centre_eV": -3.74, "lower_mark_eV": -8.2, "upper_mark_eV": -0.9}}, "states_at_the_fermi_level_per_eV_per_atom": 0.14, "mean_states_per_eV_per_atom_in_ranges_from_the_fermi_level": {"−1.5 to 0 eV": 0.85, "−0.3 to 0 eV": 0.3, "0 to 0.3 eV": 0.3, "0 to 1.5 eV": 0.32}, "shares_at_the_fermi_level_percent": {"Co 3d": 54, "Ga 4p": 34, "Ga 4s": 5, "the rest": 7}, "states_at_the_fermi_level_per_eV_per_atom_of_its_element": {"Co 3d": 0.3, "Ga 4s": 0.013, "Ga 4p": 0.093}}, "ground_state": {"method": "r²SCAN", "program": "our DFT code", "energy_above_hull_meV_per_atom": 0, "magnetic_order": "antiferromagnetic", "kind_of_order_is_decided_in_this_method": false}, "notes_on_the_results": {"notes": ["Within 1.5 eV of the Fermi level the density of states, per eV and atom and averaged over about 0.1 eV, is highest (1.79) at −1.35 eV. It stays above half of that from −2.03 to −0.78 eV, which reaches beyond those 1.5 eV. Within 1.5 eV of the Fermi level it is lowest (0.12) at −0.05 eV.", "The remaining notes are on the crystal's structure and ground state.", "The magnetic order is undecided, since the lowest states are too close to rank with confidence. DFT often gives a metal weak moments that the real one lacks, so this one's may not be real."]}, "run_times": {"this_property": ["Our DFT code, r²SCAN single point with density of states (16 atoms, 210 k-points, 1,170-point k-mesh for the density of states, spin-polarised): 5.4 min on 16 vCPUs (AMD EPYC)."]}}